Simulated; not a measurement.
{"formula": "CaPdAuBi", "space_group": "F-43m", "property": "orbital make-up of the electronic states", "method": {"name": "r²SCAN, with Löwdin's projections of the states", "program": "our DFT code", "known_error": "In our tests on 61 crystals, our DFT code and VASP agreed within 0.05 eV on a centre and 1 point on a share nine times in ten, but another choice of orbitals often changes a share by 10 to 60% of itself, and typically moves a centre by 0.1 eV, or by 0.3 for an early metal's d and 0.7 for a metal's p."}, "notes": ["Our DFT code projects the states on free atoms' orbitals, made orthogonal by Löwdin's method, and our own script averages over energy, so counts and shares are approximate.", "A shell's centre is the mean energy of the middle 80% of its filled states, over all its element's atoms, and its marks are the means around their 10% and 90% points. Its count includes its share of the bonds, so a formally empty shell has one too.", "Energies are from the Fermi level, and states are counted down to −12 eV, or −17 for Bi 6s and Bi 6p. A shell may have gaps between its marks, so its centre is a mean and needn't be a level. Weight in a distant band can pull a mark far out, and the centre too.", "Densities of states are of both spins, and are converged to about 5%, except beside narrow peaks and in dips. Those at the Fermi level are averaged over about 0.1 eV, so beside a steep edge they take in its tail.", "The rest of the states lies in shells that aren't named, such as most elements' outer s, or in no orbital, as between the atoms. Most metals' empty p shells aren't projected on, so their neighbours' counts and shares take in part of that weight.", "The empty d shell of Ca is projected on for the shares, and not for the counts.", "The d shell of Ca is wide enough to take in part of the neighbours' states, so its weight at the Fermi level can be too high.", "These states are calculated without spin–orbit coupling, which would split Au 5d and Bi 6p."], "values": {"filled_shells": {"Pd 4d": {"electrons_per_atom": 9.6, "centre_eV": -2.54, "lower_mark_eV": -3.7, "upper_mark_eV": -1.5}, "Au 5d": {"electrons_per_atom": 9.8, "centre_eV": -4.8, "lower_mark_eV": -5.4, "upper_mark_eV": -3.5}, "Bi 6s": {"electrons_per_atom": 1.9, "centre_eV": -11.29, "lower_mark_eV": -12.0, "upper_mark_eV": -4.7}, "Bi 6p": {"electrons_per_atom": 3.8, "centre_eV": -3.43, "lower_mark_eV": -5.9, "upper_mark_eV": -0.6}}, "states_at_the_fermi_level_per_eV_per_atom": 0.32, "mean_states_per_eV_per_atom_in_ranges_from_the_fermi_level": {"−1.5 to 0 eV": 0.42, "−0.3 to 0 eV": 0.34, "0 to 0.3 eV": 0.3, "0 to 1.5 eV": 0.36}, "shares_at_the_fermi_level_percent": {"Bi 6p": 32, "Ca 3d": 25, "Pd 4d": 14, "Au 5d": 5, "Bi 6s": 2, "the rest": 22}, "states_at_the_fermi_level_per_eV_per_atom_of_its_element": {"Ca 3d": 0.32, "Pd 4d": 0.17, "Au 5d": 0.068, "Bi 6s": 0.021, "Bi 6p": 0.41}}, "structure": {"cell": {"a": 7.029}, "sites": [["Ca", "4a", 0, 0, 0], ["Pd", "4c", 0.25, 0.25, 0.25], ["Au", "4d", 0.75, 0.75, 0.75], ["Bi", "4b", 0.5, 0.5, 0.5]], "relaxed_in": "r²SCAN", "starting_structure": "a calculated one from the Open Quantum Materials Database"}, "ground_state": {"method": "r²SCAN", "program": "our DFT code", "energy_above_hull_meV_per_atom": 132, "magnetic_order": "none"}, "notes_on_the_results": {"notes": ["Within 1.5 eV of the Fermi level the density of states, per eV and atom and averaged over about 0.1 eV, is highest (0.80) at the lower end of that range. Within 1.5 eV of the Fermi level it is lowest (0.18) at the upper end of that range.", "The remaining notes are on the crystal's structure and ground state.", "Spin–orbit coupling takes the ground state's density of states at the Fermi level from 0.32 to 0.25 per eV per atom."]}, "run_times": {"this_property": ["Our DFT code, r²SCAN single point with density of states, 2 runs (4 atoms, 9×9×9 k-mesh, 16×16×16 k-mesh for the density of states): 18 to 19 s each on 4 vCPUs (AMD EPYC).", "Of these, the runs added for the analysis of the shells (methods run: r²SCAN) used 76 vCPU-seconds.", "Of these, the runs added for the analysis of the Fermi level (methods run: r²SCAN) used 72 vCPU-seconds.", "A calculation may also rest on runs that weren't added for it."]}}